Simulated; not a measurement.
{"formula": "PdSnSe", "space_group": "P2_13", "property": "band gap", "method": {"name": "HSE06, without phonons or spin–orbit coupling, but for the values that name the coupling", "program": "dft", "known_error": "In our tests HSE06 closed several narrow gaps, of up to 0.3 eV, and an optical one of 0.75 eV. A zero can also be false where the real crystal has a lower symmetry."}, "notes": ["The calculation keeps the crystal's symmetry, so it could miss a gap that needs orbitals or charges to order, or atoms to pair."], "caution": "The crystal's structure or ground state is in some doubt; see the notes after the results.", "structure": {"cell": {"a": 6.331}, "sites": [["Pd", "4a", 0.0043, 0.0043, 0.0043], ["Sn", "4a", 0.3807, 0.3807, 0.3807], ["Se", "4a", 0.6249, 0.6249, 0.6249]], "relaxed_in": "r²SCAN", "starting_structure": "a calculated one, made by putting other elements into a structure from the Materials Project or the Crystallography Open Database and relaxing it with the learned potential PET-OMat"}, "values": {"band_gap_eV": 0.0, "band_gap_with_spin_orbit_eV": 0.0}, "ground_state": {"method": "r²SCAN", "program": "dft", "energy_above_hull_meV_per_atom": 10, "band_gap_eV": 0.0, "band_gap_with_spin_orbit_eV": 0.0, "magnetic_order": "none"}, "notes_on_the_results": {"notes": ["The valence and conduction bands overlap, by at least 0.03 eV.", "When HSE06 is made self-consistent with spin–orbit coupling, any gap is still under 0.05 eV.", "The remaining notes are on the crystal's structure and ground state.", "The crystal lies 10 meV per atom above another structure of this formula, one from our own calculations in space group Pca2_1.", "The ground state's bands, in r²SCAN, touch or overlap only slightly, and that functional can close a real gap."]}, "run_times": {"this_property": ["HSE06 single point with band energies (12 atoms, 54 k-points, bands at 6 k-points): 43 s on 16 vCPUs (AMD EPYC).", "HSE06 single point (12 atoms, 54 k-points): 12 s on 16 vCPUs (AMD EPYC 9R45).", "HSE06+SOC single point with band energies (12 atoms, 54 k-points, bands at 3 k-points): 3.8 min on 32 vCPUs (AMD EPYC).", "Together these used 2.3 vCPU-hours."]}}